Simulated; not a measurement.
{"series": "Core levels after a step on 4H-SiC(0001), with one OH on each top Si atom: HfL₄ binds at O–H and loses L as HL", "what_changes": "the ligand L", "about": "These values are gathered from the members' own records, and the series may have further members that aren't given here. A pair of members is compared in the methods that have both. The methods disagree on it if two put it in opposite orders, each by more than any stated margin, and it's otherwise too close to tell if one is within that margin. Signs are counted likewise. A percentage is null where the mean size is within the margin. Agreement between methods doesn't show that they're right.", "quantities": [{"quantity": "Hf 4f7/2 binding energy from the clean face's vacuum level, in eV", "methods_and_checks": ["Plane-wave PAW DFT in VASP 6.6.1, as the difference of total energies with and without a core hole, corrected on a surface for the hole's periodic images. Each functional takes the same structure, which r²SCAN+rVV10 in our DFT code relaxed, mostly from a learned potential's proposal. Each element's binding energies are tied to one measured line, so the functionals' agreement on their size shows little, and it's their changes between members that test them. The runs have a frozen core, and on our test molecules r²SCAN's 2p shifts of Al, Si, P and S were on average 6 to 7% larger than all-electron PySCF's, by up to 0.6 eV, and some metals' were off by as large a share or more. A small shift whose initial- and final-state parts nearly cancel can be off by a larger one. A member with unlike atoms of an element gives the sort that its note names. Unless the quantity names an element, that atom can be of another element from one member to the next, as the one that binds comes first. Outside metals each face has its own zero, its vacuum level, so a change of binding energy between faces includes that of their potentials, and spectra wouldn't show it as it stands. Members can differ in their site and coverage, and their own records have the known errors."], "members": [{"member": "Cl", "note": "4f7/2 of Hf in Cl3Hf, bonded to 3 Cl, and to 3 O of the surface; its sort is unchecked against measurements", "r²SCAN": 21.78, "HSE06": 21.8, "PBEsol": 21.35}, {"member": "NMe₂", "note": "4f7/2 of Hf in C6H18HfN3, bonded to 3 N, and to 3 O of the surface; its own record has a doubt; its sort is unchecked against measurements", "r²SCAN": 20.37, "HSE06": 20.38, "PBEsol": 20.03}], "agreement": {"margin": 0.1, "all methods": {"on_each_member's_sign": {"agree": 2, "disagree": 0}, "on_each_pair's_order": {"agree": 1, "disagree": 0}}, "HSE06 against r²SCAN": {"on_each_member's_sign": {"agree": 2, "disagree": 0}, "on_each_pair's_order": {"agree": 1, "disagree": 0}, "mean_difference": 0.015, "mean_absolute_difference_as_percent_of_the_mean_size": 0.1, "mean_absolute_difference_in_changes_between_members_as_percent_of_their_mean_size": 0.7}, "PBEsol against r²SCAN": {"on_each_member's_sign": {"agree": 2, "disagree": 0}, "on_each_pair's_order": {"agree": 1, "disagree": 0}, "mean_difference": -0.385, "mean_absolute_difference_as_percent_of_the_mean_size": 1.8, "mean_absolute_difference_in_changes_between_members_as_percent_of_their_mean_size": 6.4}}}]}